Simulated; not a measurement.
{"formula": "TiZnSn", "space_group": "Amm2", "property": "relaxed structure and formation energy", "method": {"name": "r²SCAN", "program": "dft", "known_error": "On alloys and other crystals with few anions or none in our tests, it missed measured formation enthalpies by 0.05 eV per atom and volumes by 1.5% on average. Its competing phases and elements may have used any of our builds. Put on one zero, their energies agreed within 0.13 meV per atom in nine of ten, but about one magnetic run in fifty ended in another state."}, "notes": ["A learned potential took the relaxation's first steps, and DFT finished it. No distortion of lower symmetry was looked for, except any that an order of spins or orbitals brings, so the crystal may be unstable against one.", "The values with spin–orbit coupling rest on a further run, with no atom moved. All the others leave it out.", "The hull is built from a list of measured and predicted phases of these elements, in the same method. Most of those were relaxed by a learned potential and then loosely by DFT, which in a few left the potential's cell as it was.", "In our tests the cohesive energies of 22 transition metals missed by 0.4 eV per atom on average, and a compound carries its elements' errors in proportion.", "The states at the Fermi level are averaged over about 0.1 eV.", "A label such as Ti1 counts that element's sites, in the structure's order.", "The formation energy is relative to ω-Ti (lower in r²SCAN than its usual form), hcp Zn and grey Sn.", "Our list of phases has no other structure of this formula, so none was compared.", "r²SCAN puts grey tin, the reference for Sn, about 0.1 eV per atom too far below white tin, the metal (against the real difference in Mehl et al., arXiv:2010.07168). So a metal's formation energy can be about 0.1 eV too high for each Sn atom, as our fit to measured intermetallics also finds, with a wide scatter. That changes its energy above the hull only where elemental Sn is a competing phase."], "values": {"formation_energy_eV_per_atom": -0.224, "energy_above_hull_meV_per_atom": 62, "cohesive_energy_eV_per_atom": 3.36, "band_gap_eV": 0.0, "states_at_fermi_level_per_eV_per_atom": 0.44, "unenhanced_sommerfeld_coefficient_mJ_per_K2_per_mol_of_atoms": 1.04, "density_g_per_cm3": 7.26, "volume_Å3_per_atom": 17.68, "magnetic_order": "none", "formation_energy_with_spin_orbit_eV_per_atom": -0.224, "band_gap_with_spin_orbit_eV": 0.0, "states_at_fermi_level_with_spin_orbit_per_eV_per_atom": 0.44, "dimensions_of_bonding": 3, "is_polar": true, "nearest_neighbours_Å": {"Zn–Sn": 2.73, "Ti–Sn": 2.76, "Ti–Zn": 2.83}, "neighbours": {"Ti1": "4 Sn (2 at 2.76 and 2 at 2.88 Å), 6 Zn (2 at 2.83 and 4 at 2.89 Å) and 2 Ti at 3.13 Å [cuboctahedron]", "Ti2": "6 Sn (2 at 2.85 and 4 at 2.92 Å), 4 Zn (2 at 2.92 and 2 at 3.11 Å) and 2 Ti at 3.13 Å [cuboctahedron]", "Zn1": "4 Ti (2 at 2.83 and 2 at 2.92 Å), 2 Zn at 2.84 Å and 6 Sn (4 at 2.89 and 2 at 3.17 Å) [cuboctahedron]", "Zn2": "4 Sn (2 at 2.73 and 2 at 2.91 Å), 2 Zn at 2.84 Å and 6 Ti (4 at 2.89 and 2 at 3.11 Å) [cuboctahedron]", "Sn1": "4 Ti (2 at 2.76 and 2 at 2.85 Å), 6 Zn (4 at 2.89 and 2 at 2.91 Å) and 2 Sn at 3.24 Å [cuboctahedron]", "Sn2": "4 Zn (2 at 2.73 and 2 at 3.17 Å), 6 Ti (2 at 2.88 and 4 at 2.92 Å) and 2 Sn at 3.24 Å [cuboctahedron]"}, "lowest_mixture_of_other_formulas": [{"formula": "Ti2Zn5Sn", "space_group": "Pbam", "share_of_atoms": 0.52, "formation_energy_eV_per_atom": -0.253, "structure_is_by_analogy": true}, {"formula": "Ti2Sn3", "space_group": "Cmce", "share_of_atoms": 0.406, "formation_energy_eV_per_atom": -0.303, "structure_is_from": "the Materials Project"}, {"formula": "Ti5ZnSn3", "space_group": "P6_3/mcm", "share_of_atoms": 0.073, "formation_energy_eV_per_atom": -0.424, "structure_is_by_analogy": true}], "energy_above_that_mixture_meV_per_atom": 62}, "structure": {"cell": {"a": 4.182, "b": 3.987, "c": 12.724}, "sites": [["Ti", "2a", 0, 0, 0], ["Ti", "2a", 0, 0, 0.31], ["Zn", "2b", 0.5, 0, 0.1499], ["Zn", "2b", 0.5, 0, 0.4907], ["Sn", "2a", 0, 0, 0.6496], ["Sn", "2b", 0.5, 0, 0.8438]], "relaxed_in": "r²SCAN", "before_relaxation": {"source": "a calculated one from the Alexandria database", "space_group": "Amm2", "cell": {"a": 4.205, "b": 4.012, "c": 12.859}, "sites": [["Ti", "2a", 0, 0, 0], ["Ti", "2a", 0, 0, 0.3099], ["Zn", "2b", 0.5, 0, 0.1505], ["Zn", "2b", 0.5, 0, 0.4903], ["Sn", "2a", 0, 0, 0.6499], ["Sn", "2b", 0.5, 0, 0.8437]]}}, "notes_on_the_results": {"notes": ["No lower state came from starting with parallel or opposed spins."]}, "run_times": {"relaxation_and_ground_state": ["The learned potential PET-MAD, first guess at the structure, which DFT may not use (6 atoms): 10 s on 4 vCPUs (AMD EPYC).", "r²SCAN single point, 10 runs: from 11 s (6 atoms, 288 k-points, light settings) to 45 s (12 atoms, 144 k-points, spin-polarised, light settings) on 4 vCPUs (Intel Xeon), summing to 4.4 min.", "r²SCAN single point (12 atoms, 144 k-points, spin-polarised, light settings): 18 s on 16 vCPUs (Intel Xeon).", "r²SCAN relaxation (6 atoms, 400 k-points, 5 steps): 38 s on 4 vCPUs (Intel Xeon).", "r²SCAN single point with band energies (6 atoms, 400 k-points, bands at 316 k-points): 19 s on 16 vCPUs (Intel Xeon).", "r²SCAN single point with density of states (6 atoms, 300 k-points, 2,400-point k-mesh for the density of states): 8 s on 16 vCPUs (AMD EPYC).", "r²SCAN+SOC single point with density of states (6 atoms, 300 k-points, 2,400-point k-mesh for the density of states): 42 s on 16 vCPUs (Intel Xeon).", "Together these used 44 vCPU-minutes."]}}